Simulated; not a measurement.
{"formula": "BaVSbO6", "space_group": "P-31c", "property": "orbital make-up of the electronic states", "method": {"name": "r²SCAN, with Löwdin's projections of the states", "program": "our DFT code", "known_error": "In our tests on 61 crystals, our DFT code and VASP agreed within 0.05 eV on a centre and 1 point on a share nine times in ten, but another choice of orbitals often changes a share by 10 to 60% of itself, and typically moves a centre by 0.1 eV, or by 0.3 for an early metal's d and 0.7 for a metal's p."}, "notes": ["Our DFT code projects the states on free atoms' orbitals, made orthogonal by Löwdin's method, and our own script averages over energy, so counts and shares are approximate.", "A shell's centre is the mean energy of the middle 80% of its filled states, over all its element's atoms, and its marks are the means around their 10% and 90% points. Its count includes its share of the bonds, so a formally empty shell has one too.", "What a shell has below the lowest energy that is counted, as in the 2s bands of N, O and F, is left out, so its count can be short.", "Energies are from the valence-band top, and states are counted down to −12 eV, or −17 for Ba 5p and Sb 5s. A shell may have gaps between its marks, so its centre is a mean and needn't be a level. Weight in a distant band can pull a mark far out, and the centre too.", "The shares of the highest filled and the lowest empty state are means over any states that are degenerate with them. Those within 0.3 eV can differ, since a flatter band nearby can outweigh that state.", "The rest of the states lies in shells that aren't named, such as most elements' outer s, or in no orbital, as between the atoms. Most metals' empty p shells aren't projected on, so their neighbours' counts and shares take in part of that weight.", "The empty d shell of Ba is projected on for the shares, and not for the counts.", "The d shell of Ba is wide enough to take in part of the neighbours' states, so its weight in the filled states can be too high.", "These states are calculated without spin–orbit coupling, which would split Ba 5p and Sb 5p.", "The remaining notes are on the crystal's structure and ground state.", "The gap in r²SCAN is typically 20 to 30% too narrow, by our tests."], "structure": {"cell": {"a": 5.197, "c": 11.428}, "sites": [["Ba", "2b", 0, 0, 0], ["V", "2c", "1/3", "2/3", 0.25], ["Sb", "2d", "2/3", "1/3", 0.25], ["O", "12i", 0.0142, 0.4034, 0.1543]], "relaxed_in": "r²SCAN", "starting_structure": "a calculated one from the Alexandria database"}, "values": {"filled_shells": {"Ba 5p": {"electrons_per_atom": 5.9, "centre_eV": -9.78, "lower_mark_eV": -9.9, "upper_mark_eV": -8.8}, "V 3d": {"electrons_per_atom": 2.8, "centre_eV": -3.08, "lower_mark_eV": -4.6, "upper_mark_eV": -1.3}, "Sb 5s": {"electrons_per_atom": 0.7, "centre_eV": -7.07, "lower_mark_eV": -7.5, "upper_mark_eV": -5.1}, "Sb 5p": {"electrons_per_atom": 1.0, "centre_eV": -4.08, "lower_mark_eV": -4.6, "upper_mark_eV": -1.8}, "O 2p": {"electrons_per_atom": 5.0, "centre_eV": -1.87, "lower_mark_eV": -4.6, "upper_mark_eV": -0.3}}, "shares_within_0.3_eV_of_the_valence_band_top_percent": {"O 2p": 96, "Ba 5d": 1, "V 3d": 1, "the rest": 3}, "shares_within_0.3_eV_of_the_conduction_band_bottom_percent": {"V 3d": 71, "O 2p": 17, "Sb 5s": 7, "Ba 5d": 2, "the rest": 3}, "shares_of_the_highest_filled_state_percent": {"O 2p": 95, "the rest": 5}, "shares_of_the_lowest_empty_state_percent": {"V 3d": 73, "O 2p": 12, "Sb 5s": 8, "Ba 5d": 4, "the rest": 3}}, "ground_state": {"method": "r²SCAN", "program": "our DFT code", "energy_above_hull_meV_per_atom": 90, "magnetic_order": "none"}, "notes_on_the_results": {"notes": ["The highest energy at which Ba 5p holds most of the states is −9.63 eV, and the next band begins 2.05 eV above that."]}, "run_times": {"this_property": ["Our DFT code, r²SCAN single point with density of states, 2 runs (18 atoms, 108 k-points, 720-point k-mesh for the density of states): 15 to 18 s each on 16 vCPUs (AMD EPYC).", "Of these, the runs added for the analysis of the shells (methods run: r²SCAN) used 4.0 vCPU-minutes.", "Of these, the runs added for the analysis of the band edges (methods run: r²SCAN) used 4.8 vCPU-minutes.", "A calculation may also rest on runs that weren't added for it."]}}